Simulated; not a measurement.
{"formula": "RbH", "space_group": "Fm-3m", "property": "orbital make-up of the electronic states", "method": {"name": "r²SCAN+rVV10, with Löwdin's projections of the states", "program": "our DFT code", "known_error": "In our tests on 61 crystals, our DFT code and VASP agreed within 0.05 eV on a centre and 1 point on a share nine times in ten, but another choice of orbitals often changes a share by 10 to 60% of itself, and typically moves a centre by 0.1 eV, or by 0.3 for an early metal's d and 0.7 for a metal's p."}, "notes": ["Our DFT code projects the states on free atoms' orbitals, made orthogonal by Löwdin's method, and our own script averages over energy, so counts and shares are approximate.", "A shell's centre is the mean energy of the middle 80% of its filled states, over all its element's atoms, and its marks are the means around their 10% and 90% points. Its count includes its share of the bonds, so a formally empty shell has one too.", "Energies are from the valence-band top, and states are counted down to −12 eV, or −17 for Rb 4p. A shell may have gaps between its marks, so its centre is a mean and needn't be a level. Weight in a distant band can pull a mark far out, and the centre too.", "The shares of the highest filled and the lowest empty state are means over any states that are degenerate with them. Those within 0.3 eV can differ, since a flatter band nearby can outweigh that state.", "These states are calculated without spin–orbit coupling, which would split Rb 4p.", "The remaining notes are on the crystal's structure and ground state.", "The gap in r²SCAN+rVV10 is typically 20 to 30% too narrow, by our tests."], "caution": "Some of these results are doubtful; see the notes after them.", "structure": {"cell": {"a": 5.948}, "sites": [["Rb", "4a", 0, 0, 0], ["H", "4b", 0.5, 0.5, 0.5]], "relaxed_in": "r²SCAN+rVV10", "starting_structure": "a measured one, of the deuterated compound, from the Crystallography Open Database"}, "values": {"filled_shells": {"Rb 4p": {"electrons_per_atom": 6.0, "centre_eV": -10.51, "lower_mark_eV": -10.7, "upper_mark_eV": -10.3}, "H 1s": {"electrons_per_atom": 1.6, "centre_eV": -0.5, "lower_mark_eV": -1.0, "upper_mark_eV": -0.2}}, "shares_within_0.3_eV_of_the_valence_band_top_percent": {"H 1s": 90, "the rest": 10}, "shares_within_0.3_eV_of_the_conduction_band_bottom_percent": {"H 1s": 3, "the rest": 97}, "shares_of_the_highest_filled_state_percent": {"H 1s": 94, "the rest": 6}, "shares_of_the_lowest_empty_state_percent": {"the rest": 100}}, "ground_state": {"method": "r²SCAN+rVV10", "program": "our DFT code", "energy_above_hull_meV_per_atom": 0, "magnetic_order": "none"}, "notes_on_the_results": {"notes": ["The highest energy at which Rb 4p holds most of the states is −10.26 eV, and the next band begins 8.35 eV above that.", "The rest of the states lies in shells that aren't named, such as most elements' outer s, or in no orbital, as between the atoms. At the conduction-band bottom it is so large that the named shells are a poor description. Most metals' empty p shells aren't projected on, so their neighbours' counts and shares take in part of that weight.", "The remaining notes are on the crystal's structure and ground state.", "Learned potentials relaxed some other structures of this formula and put them higher, and DFT didn't calculate them, so one may still be lower."]}, "run_times": {"this_property": ["Our DFT code, r²SCAN+rVV10 single point with density of states (2 atoms, 7×7×7 k-mesh, 16×16×16 k-mesh for the density of states): 2 s on 4 vCPUs (AMD EPYC)."]}}